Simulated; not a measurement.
{"material": "amorphous Y₀.₈Al₀.₂O₁.₅ on GaAs", "family": "amorphous insulators on silicon, germanium and other cubic channels", "design": {"channel": "GaAs", "host": "Y", "guest": "Al", "share": 0.2, "nitrogen": 0}, "what": "one cell of amorphous Y₀.₈Al₀.₂O₁.₅", "formula": "Al8Y32O60", "method": "Quenched from the melt with the learned potential PET-MAD, which also gave the vibrations, and relaxed with its cell in r²SCAN (our DFT code). The gap with vibrations is from one snapshot, so its difference from the gap at rest is noisy. A gap is at Γ. It passes over one filled level for every 20 anions, and up to as many empty ones that are spread over fewer than ten atoms. The optical permittivity is from r²SCAN in VASP.", "check_against_measurements": {"summary": "This method failed its check, against internal photoemission from one group on 12 channels and photoemission from seven groups on silicon. Between channels, a change in the insulator's conduction edge over the channel's valence edge was 0.68 eV off (root mean square), where 0.5 was allowed and predicting no change gives 0.70. A change of insulator was 0.69 eV off for electrons, against 0.64, and 0.87 for holes, against 0.92. Without silica, both were about twice as far off as predicting no change. Against internal photoemission, the conduction edges of insulators other than silica lay 0.5 eV too low on silicon, on average, and 0.5 eV too high on germanium. Barriers for holes were 0.7 eV too high on average, and Al₂O₃'s and HfO₂'s on silicon 0.9 to 2.3 eV too high. Nine of the alloy channels weren't compared, SiGe among them. The channel's gap, which the barrier for electrons subtracts, is unchecked, as are the density, the permittivity and the bonds.", "properties": {}}, "caveats": ["By our own rule, a cell is partly crystallised if its cations' strongest Bragg peak is over half a perfect crystal's. Glassy ones have 0.15 to 0.4 of it, and some lie between.", "The hybrid's gaps of these glasses can miss those of real films by about 2 eV either way. Silica's is 9.9 eV against a measured 8.9 (Afanas'ev and Stesmans, 2000)."], "quench_ps": 13.8, "partly_crystallised": false, "density_g_cm3": 4.663, "optical_permittivity_zz": 3.584, "gap_ev": {"r2scan": 4.363, "hse06": 5.327, "dielectric_dependent_pbe0": 6.32, "dielectric_dependent_pbe0_with_vibrations": 6.011}, "cations": {"Al": {"anions_around": 4.125, "median_bond_angstrom": 1.774}, "Y": {"anions_around": 6.219, "median_bond_angstrom": 2.29}}, "largest_force_left_ev_angstrom": 0.021, "structure_from_learned_potential": {"lattice_angstrom": [[11.322, 0.0, 0.0], [0.0, 11.322, 0.0], [0.0, 0.0, 11.322]], "sites_fractional": [["O", 0.1488, 0.1874, 0.1765], ["Y", 0.4072, 0.2115, 0.86], ["Y", 0.996, 0.5893, 0.4234], ["O", 0.9021, 0.4962, 0.5954], ["Al", 0.2985, 0.7162, 0.7818], ["O", 0.9275, 0.6863, 0.799], ["Y", 0.5332, 0.8161, 0.6736], ["Al", 0.694, 0.8961, 0.1555], ["O", 0.0485, 0.5209, 0.9877], ["Y", 0.7259, 0.5833, 0.5177], ["Y", 0.1696, 0.1091, 0.3628], ["O", 0.1199, 0.7593, 0.4053], ["O", 0.1627, 0.705, 0.0935], ["O", 0.8009, 0.8867, 0.2737], ["O", 0.6083, 0.6276, 0.363], ["Y", 0.4544, 0.5171, 0.2971], ["O", 0.579, 0.603, 0.9085], ["O", 0.0893, 0.3007, 0.3816], ["Y", 0.1724, 0.961, 0.703], ["O", 0.0848, 0.0187, 0.5201], ["O", 0.7566, 0.9932, 0.0585], ["Y", 0.5308, 0.7951, 0.3261], ["O", 0.4265, 0.548, 0.1083], ["O", 0.4483, 0.3854, 0.9235], ["O", 0.8401, 0.9679, 0.5403], ["O", 0.4191, 0.319, 0.6922], ["O", 0.2077, 0.2917, 0.9221], ["O", 0.3377, 0.8964, 0.6015], ["O", 0.9612, 0.3564, 0.184], ["Y", 0.873, 0.3163, 0.3543], ["Y", 0.5151, 0.2968, 0.5275], ["Y", 0.0273, 0.7851, 0.9511], ["O", 0.4074, 0.6586, 0.6663], ["O", 0.8246, 0.5023, 0.3634], ["O", 0.3624, 0.8906, 0.076], ["O", 0.328, 0.6019, 0.8818], ["Y", 0.2681, 0.6914, 0.5166], ["O", 0.4393, 0.1406, 0.096], ["Y", 0.7697, 0.6283, 0.8993], ["Y", 0.7962, 0.6476, 0.2044], ["O", 0.4286, 0.8215, 0.847], ["O", 0.6349, 0.4301, 0.6076], ["O", 0.5717, 0.1107, 0.5966], ["Y", 0.6005, 0.1962, 0.1984], ["Al", 0.0838, 0.5748, 0.1299], ["O", 0.879, 0.724, 0.5026], ["Y", 0.1299, 0.1228, 0.9901], ["Y", 0.5999, 0.4352, 0.0362], ["Al", 0.6469, 0.076, 0.724], ["O", 0.5667, 0.9712, 0.22], ["Y", 0.0478, 0.5497, 0.7127], ["Y", 0.7549, 0.1341, 0.9375], ["O", 0.5737, 0.1217, 0.8519], ["Y", 0.2041, 0.8226, 0.2375], ["O", 0.307, 0.1815, 0.4849], ["O", 0.3927, 0.4349, 0.4566], ["Y", 0.8999, 0.3792, 0.9994], ["Y", 0.9663, 0.8819, 0.4198], ["O", 0.1063, 0.1534, 0.7434], ["O", 0.9858, 0.6281, 0.2351], ["O", 0.8541, 0.7458, 0.0357], ["O", 0.173, 0.7039, 0.6854], ["Y", 0.8035, 0.3559, 0.6917], ["Y", 0.7079, 0.055, 0.4336], ["O", 0.6815, 0.6886, 0.6797], ["O", 0.5498, 0.1624, 0.3823], ["Al", 0.1156, 0.2995, 0.7938], ["O", 0.8356, 0.2266, 0.5227], ["Y", 0.2788, 0.4625, 0.9985], ["Al", 0.1064, 0.3298, 0.2241], ["Y", 0.2335, 0.3609, 0.5314], ["Al", 0.326, 0.9118, 0.9243], ["Y", 0.4899, 0.4984, 0.7579], ["Y", 0.9425, 0.1009, 0.6377], ["O", 0.2864, 0.05, 0.8743], ["O", 0.7065, 0.2731, 0.05], ["O", 0.3311, 0.984, 0.2995], ["O", 0.0631, 0.9659, 0.2778], ["Y", 0.4646, 0.7059, 0.0129], ["O", 0.3593, 0.7125, 0.3309], ["O", 0.6807, 0.9262, 0.7395], ["Y", 0.9212, 0.0347, 0.1576], ["O", 0.5709, 0.8928, 0.4821], ["O", 0.7475, 0.4327, 0.8583], ["O", 0.6186, 0.7592, 0.1408], ["O", 0.7824, 0.1574, 0.7454], ["Al", 0.4193, 0.0079, 0.1676], ["O", 0.1846, 0.459, 0.1824], ["O", 0.7717, 0.5215, 0.0715], ["O", 0.9724, 0.3591, 0.8051], ["O", 0.5654, 0.381, 0.226], ["Y", 0.4219, 0.0288, 0.4831], ["O", 0.9399, 0.1733, 0.0017], ["O", 0.9852, 0.9323, 0.7461], ["Y", 0.8377, 0.8205, 0.6779], ["O", 0.7925, 0.1504, 0.2804], ["O", 0.0575, 0.9527, 0.0387], ["O", 0.209, 0.8297, 0.8627], ["O", 0.181, 0.4067, 0.7082], ["O", 0.1528, 0.5363, 0.5127]]}, "structure_after_r2scan": {"lattice_angstrom": [[10.881, -0.068, -0.225], [-0.068, 11.437, -0.038], [-0.225, -0.038, 11.511]], "sites_fractional": [["O", 0.1633, 0.2061, 0.2052], ["Y", 0.3952, 0.2135, 0.8261], ["Y", 0.0069, 0.5876, 0.4122], ["O", 0.9014, 0.4779, 0.5916], ["Al", 0.3067, 0.7203, 0.7757], ["O", 0.9401, 0.6933, 0.8031], ["Y", 0.5376, 0.8147, 0.6685], ["Al", 0.6919, 0.8957, 0.1571], ["O", 0.0722, 0.4885, 0.0194], ["Y", 0.7274, 0.5785, 0.5155], ["Y", 0.1652, 0.1156, 0.3804], ["O", 0.1224, 0.7587, 0.403], ["O", 0.1726, 0.7034, 0.0887], ["O", 0.8034, 0.8852, 0.2756], ["O", 0.5871, 0.6148, 0.375], ["Y", 0.4206, 0.5074, 0.2854], ["O", 0.5776, 0.6111, 0.9175], ["O", 0.0841, 0.3021, 0.4056], ["Y", 0.179, 0.9369, 0.694], ["O", 0.0892, 0.0077, 0.5289], ["O", 0.7555, 0.9893, 0.0586], ["Y", 0.5365, 0.7834, 0.325], ["O", 0.4136, 0.5364, 0.093], ["O", 0.4444, 0.3794, 0.904], ["O", 0.8396, 0.9623, 0.5409], ["O", 0.4042, 0.3303, 0.6746], ["O", 0.2004, 0.2724, 0.9151], ["O", 0.3497, 0.8884, 0.5917], ["O", 0.9659, 0.3627, 0.2092], ["Y", 0.8673, 0.3219, 0.3674], ["Y", 0.5004, 0.2937, 0.5082], ["Y", 0.0372, 0.7958, 0.9598], ["O", 0.4117, 0.6555, 0.6657], ["O", 0.8246, 0.5129, 0.3567], ["O", 0.3678, 0.8907, 0.0664], ["O", 0.3228, 0.6113, 0.8769], ["Y", 0.281, 0.693, 0.509], ["O", 0.4043, 0.1335, 0.1006], ["Y", 0.772, 0.62, 0.8884], ["Y", 0.8014, 0.6429, 0.1849], ["O", 0.434, 0.8252, 0.838], ["O", 0.6309, 0.4256, 0.589], ["O", 0.5702, 0.1108, 0.59], ["Y", 0.5913, 0.1981, 0.1912], ["Al", 0.1057, 0.5745, 0.1434], ["O", 0.9001, 0.7132, 0.5211], ["Y", 0.1744, 0.1251, 0.0321], ["Y", 0.5904, 0.4342, 0.0292], ["Al", 0.6455, 0.0759, 0.7191], ["O", 0.5669, 0.9717, 0.2192], ["Y", 0.0478, 0.5775, 0.6925], ["Y", 0.761, 0.1281, 0.9348], ["O", 0.5686, 0.1237, 0.8414], ["Y", 0.191, 0.8296, 0.2346], ["O", 0.3144, 0.1764, 0.4966], ["O", 0.3691, 0.4196, 0.4416], ["Y", 0.9105, 0.3636, 0.0258], ["Y", 0.9629, 0.8758, 0.4235], ["O", 0.1084, 0.2206, 0.6788], ["O", 0.9962, 0.6399, 0.2297], ["O", 0.8583, 0.7383, 0.0286], ["O", 0.178, 0.734, 0.6699], ["Y", 0.7949, 0.3487, 0.6907], ["Y", 0.7109, 0.0608, 0.4296], ["O", 0.6893, 0.6841, 0.6825], ["O", 0.5458, 0.1604, 0.3718], ["Al", 0.0959, 0.3126, 0.7993], ["O", 0.8228, 0.2152, 0.5189], ["Y", 0.2671, 0.4602, 0.9614], ["Al", 0.1176, 0.3427, 0.2574], ["Y", 0.2242, 0.3563, 0.5663], ["Al", 0.3336, 0.9157, 0.9165], ["Y", 0.5129, 0.4953, 0.7512], ["Y", 0.9479, 0.103, 0.6357], ["O", 0.2827, 0.0471, 0.8589], ["O", 0.7051, 0.2684, 0.0418], ["O", 0.3246, 0.9794, 0.2963], ["O", 0.0568, 0.9745, 0.2933], ["Y", 0.4488, 0.7018, 0.0141], ["O", 0.3532, 0.7119, 0.3194], ["O", 0.684, 0.9292, 0.7402], ["Y", 0.9232, 0.0421, 0.1653], ["O", 0.5765, 0.8877, 0.4781], ["O", 0.699, 0.4406, 0.8253], ["O", 0.62, 0.7549, 0.1463], ["O", 0.7867, 0.1544, 0.7456], ["Al", 0.4137, 0.0003, 0.1698], ["O", 0.1966, 0.4768, 0.2351], ["O", 0.7795, 0.5106, 0.055], ["O", 0.9455, 0.3462, 0.8319], ["O", 0.5539, 0.3782, 0.2158], ["Y", 0.4249, 0.0201, 0.4754], ["O", 0.9548, 0.165, 0.0206], ["O", 0.9901, 0.9483, 0.7541], ["Y", 0.8439, 0.8255, 0.6822], ["O", 0.7933, 0.1563, 0.2782], ["O", 0.0863, 0.9514, 0.0675], ["O", 0.2108, 0.8257, 0.8635], ["O", 0.17, 0.4419, 0.7564], ["O", 0.1571, 0.5398, 0.5297]]}, "run_times": ["r²SCAN and HSE06 on the channel's crystal in our DFT code (8 atoms): 46 s on 16 vCPUs (Intel Xeon).", "melt, quench and vibrations of the glass with PET-MAD, 6 runs (100 atoms): 1,628 to 1,835 s each on 4 vCPUs (AMD EPYC, Intel Xeon).", "r²SCAN relaxation of the glass in our DFT code, 6 runs (100 atoms): 88 to 340 s each on 16 vCPUs (AMD EPYC, Intel Xeon).", "levels of the glass in our DFT code, once with HSE06 and twice with dielectric-dependent PBE0, 6 runs (100 atoms): 212 to 380 s each on 16 vCPUs (AMD EPYC, Intel Xeon).", "melt and quench of the insulator on the channel with PET-MAD, 10 runs (225 atoms): 539 to 1,290 s each on 16 vCPUs (AMD EPYC, Intel Xeon).", "r²SCAN relaxation of the stack in our DFT code, 10 runs (225 atoms): 206 to 502 s each on 16 vCPUs (AMD EPYC, Intel Xeon)."]}